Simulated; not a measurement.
{"property": "formation energy and charge levels of a defect in a 2D semiconductor or insulator", "host": "monolayer WSe₂ (2H) under 4% biaxial tension", "formula": "WSe2", "defect": "an adatom of In", "symbol": "In_ad", "series": ["Adatoms on monolayer WSe₂ under 4% biaxial tension, with what is put in changing", "In_ad in monolayer WSe₂, with the biaxial strain changing"], "method": "Plane-wave PAW DFT in our DFT code, on a free-standing monolayer that repeats only in its plane, with no symmetry and no vibrations. r²SCAN+rVV10 made 76 rough relaxations in a cell of 48 sites at one k-point, from different sites, remade bonds, random moves and net spins, and from the lowest neutral shapes among 120 relaxations in a learned potential. The search had no starts from the learned potential PET-MAD. In 3,051 other cases its starts gave a neutral form over 0.1 eV (4% of a typical gap) below the other first starts' in 1.0%, and such a form of another defect in 2.4%. That test covered only neutral states. r²SCAN+rVV10 relaxed the lowest few at each charge in the main cell of 108 sites at Γ, and HSE06, which has no dispersion here, relaxed the lowest few of those, and each charge's shape at the next. r²SCAN+rVV10 also tried HSE06's lowest. rev-vdW-DF2 relaxed only r²SCAN+rVV10's lowest, or failing that HSE06's. Each of these three functionals has its own lattice, which is strained and held. Forces were brought under 0.025 eV/Å. The charges from −2 to +2 were tried. The screened hybrid is a single point on HSE06's structure. It is r²SCAN with a share of exact exchange that follows the sheet's calculated screening, from 6% at short range to 100% at long range. Spin–orbit coupling is only in the values that name it, which are single points with any moment along the normal. Each listed charge's lowest state in the main cell was tested by our DFT code's search for lower electronic states. A charged cell is corrected to a lone defect by our own form of the dielectric-slab correction (after Komsa and others, Phys. Rev. X 4, 031044), with r²SCAN+rVV10's static polarisabilities and the far atoms' potentials.", "lab_check_and_known_error": "This kind missed its lab check for levels, sites and ionisation energies, and passed it for the type of doping. The levels were measured by tunnelling in Mo and W dichalcogenides on substrates, while these sheets are free, and are themselves uncertain by 0.1 to 0.35 eV. With spin–orbit shifts added, HSE06's one-electron levels missed 21 measured depths by 0.30 eV on average (14% of the gap, against a mark of 10%), mostly by being shallower, and ordered 87% of clearly different pairs rightly. Its charge transition levels missed 12 by 0.29 eV (15%), the screened hybrid's by 0.27 (14%), and both ordered only 55% rightly. HSE06 had the measured type of doping in 24 of 26 cases, and the site, shape or spin in 10 of 14, some of them measured on thicker crystals, and two hosts' ionisation energies missed by 3% on average. Before doubtful measurements were set aside those were 25 of 29, 10 of 15 and, for three hosts, 6%. No formation energy was checked against a measurement. In r²SCAN+rVV10, and mostly in Mo and W dichalcogenides, a cell about twice as large moved formation energies and levels by 0.02 eV on average (under 1% of the mean energy or gap), though a shallow carrier's can move by 0.2. In that functional VASP repeated 49 formation energies to 0.02 eV on average (0.7% of their mean size), and 99 levels to under 0.01 eV (0.3% of the gap). In 59 cases from across this kind, a search with three times the starts found an HSE06 state that was over 0.1 eV lower (4% of a typical gap) at 10 of 195 charges, by up to 0.85 eV, though at none in a Mo or W dichalcogenide.", "definitions": "A defect counts as named while its guests stay near their sites and no other atom leaves its own by most of a bond. Other defects of the same atoms, such as swaps, weren't searched in full. Charge transition levels are thermodynamic, between the lowest shapes and spins found at each charge, and include the weakly screened energy of charging a sheet in vacuum. Of the band gaps, only the screened hybrid's and G₀W₀'s have that energy too, so a level just beyond another method's edge (a negative depth) can be inside a free sheet's gap. The screened hybrid's depths can be a few tenths of an eV too large, as its gap is mostly wider than G₀W₀'s and lacks spin–orbit coupling. A substrate or a dielectric would narrow the gap, and make donors and acceptors shallower. A carrier spreads over the cell if its mean weight on the outer half of the atoms is over 60% of that on all. A charge that is only such a carrier isn't counted, and a method that doesn't hold a charge has no value for its levels. A defect that is positive at mid-gap acts as a donor, and one that is negative as an acceptor, while a neutral one may still be a deep trap. There two charges are given where a level lies within 0.1 eV, and a neutral defect's spread carrier counts as given up. The screening length is 2π times the in-plane polarisability. One-electron levels are Kohn–Sham eigenvalues above that method's valence band, aligned by the far atoms with no charge correction. They're among the ten bands on either side of the last filled one, less those that spread over the cell. Without spin or spin–orbit coupling each holds two electrons. HSE06's solid reservoirs have r²SCAN+rVV10's cells, which are scaled to its own minimum unless they hold layers, chains or molecules. In a limit that is rich in one of the host's elements, the monolayer sets the other's, and no further compound is considered. A method in which the monolayer is unstable against its elements has no such limits. Heights count from the bent sheet, and nearest atoms are in Å from the defect's middle, with z along the normal. Moments are Hirshfeld's. A small v is a vacancy.", "notes": ["At the charge +2, r²SCAN+rVV10 didn't hold a further hole at the defect.", "At the charge -1, r²SCAN+rVV10 didn't hold a further electron at the defect.", "At the charge -2, r²SCAN+rVV10 didn't hold a further electron at the defect."], "host_values": {"lattice_constants_Å": {"HSE06": [3.419], "r²SCAN+rVV10": [3.431], "rev-vdW-DF2": [3.437]}, "bonds_in_HSE06_Å": {"W–Se": [2.55]}, "band_gap_eV": {"HSE06": 1.49, "screened hybrid": 1.95, "r²SCAN+rVV10": 1.12, "rev-vdW-DF2": 1.09, "r²SCAN+rVV10 with spin–orbit coupling": 0.96}, "valence_band_from_the_vacuum_eV": {"HSE06": -5.59, "screened hybrid": -5.85, "r²SCAN+rVV10": -5.4, "rev-vdW-DF2": -5.42, "r²SCAN+rVV10 with spin–orbit coupling": -5.26}, "static_screening_length_in_r²SCAN+rVV10_Å": 47.7, "formation_energy_eV_per_formula_unit": {"HSE06": -1.8, "r²SCAN+rVV10": -1.48, "rev-vdW-DF2": -1.35}}, "formation_energy_when_neutral_eV": {"caution": "Some of these results are doubtful; see the notes after them.", "from solid In (I4/mmm)": {"HSE06": 1.16, "r²SCAN+rVV10": 1.12, "rev-vdW-DF2": 1.01}, "notes_on_the_results": {"caution": ["A carrier spreads over the cell, so this value depends on the cell's size. In r²SCAN+rVV10 it moves by +0.28 eV from Γ to the zone's boundary."]}}, "energy_released_as_the_free_neutral_atom_joins_the_sheet_eV": {"HSE06": 1.15, "r²SCAN+rVV10": 1.52, "rev-vdW-DF2": 1.41}, "charge_with_the_Fermi_level_at_mid_gap": {"HSE06": "+1", "screened hybrid": "+1", "r²SCAN+rVV10": "+1", "rev-vdW-DF2": "+1"}, "charges_stable_within_the_gap": {"HSE06": [1, 0], "screened hybrid": [1, 0]}, "charge_transition_levels": [{"transition": "(+1/0)", "caution": "Some of these results are doubtful; see the notes after them.", "from_the_vacuum_eV": {"HSE06": -4.55, "screened hybrid": -4.59, "r²SCAN+rVV10": -4.67, "rev-vdW-DF2": -4.69, "r²SCAN+rVV10 with spin–orbit coupling": -4.67}, "above_the_valence_band_eV": {"HSE06": 1.04, "screened hybrid": 1.26, "r²SCAN+rVV10": 0.73, "rev-vdW-DF2": 0.74, "r²SCAN+rVV10 with spin–orbit coupling": 0.59}, "below_the_conduction_band_eV": {"HSE06": 0.44, "screened hybrid": 0.7, "r²SCAN+rVV10": 0.38, "rev-vdW-DF2": 0.36, "r²SCAN+rVV10 with spin–orbit coupling": 0.37}, "notes_on_the_results": {"caution": ["A carrier spreads over the cell, so this is a shallow, band-like level whose depth is mostly set by the cell's size, above all in the screened hybrid. In r²SCAN+rVV10 it moves by +0.28 eV from Γ to the zone's boundary."]}}], "agreement_of_the_methods": "HSE06, r²SCAN+rVV10 and rev-vdW-DF2 agree on the sign of the formation energy from the elements, and span 0.15 eV, or 13% of the largest. HSE06, screened hybrid, r²SCAN+rVV10 and rev-vdW-DF2 agree on its charge at mid-gap. From the vacuum, the 4 functionals' (+1/0) levels span 0.14 eV, or 9% of HSE06's gap.", "states": [{"charge": 1, "method": "HSE06", "net_spin_μB": 0, "structure": "One In lies 2.33 Å beyond the sheet's outer plane of atoms, in line with a site of W along the normal, with 3 Se at 3.08 Å.", "Bader_charges_e": ["In +0.74"], "one_electron_levels_in_the_gap_eV": {"HSE06": [], "r²SCAN+rVV10 with spin–orbit coupling": []}, "charge_correction_eV": 0.85, "nearest_atoms": ["In 0.00 0.00 3.97", "Se 0.00 2.00 1.63", "Se 1.74 -1.01 1.63", "Se -1.74 -1.01 1.63", "W 0.00 0.00 0.04"], "next_states_found": [{"higher_by_eV": {"HSE06": 0.14}, "net_spin_μB": 0, "structure": "One In lies 2.44 Å beyond the sheet's outer plane of atoms, in a hollow, with 3 Se at 3.15 Å."}]}, {"charge": 0, "method": "HSE06", "net_spin_μB": 1, "structure": "One In lies 2.22 Å beyond the sheet's outer plane of atoms, in line with a site of W along the normal, with 3 Se at 3.02 Å.", "largest_moments_μB": ["W 0.16", "W 0.10", "W 0.10", "W 0.10", "W 0.09", "W 0.09", "W 0.09"], "Bader_charges_e": ["In +0.69"], "electrons_spread_over_the_cell": 1, "one_electron_levels_in_the_gap_eV": {"HSE06": [], "r²SCAN+rVV10 with spin–orbit coupling": []}, "nearest_atoms": ["In 0.00 0.00 3.86", "Se -1.75 -1.01 1.62", "Se 0.00 2.02 1.62", "Se 1.75 -1.01 1.62", "W 0.00 0.00 0.04"], "next_states_found": [{"higher_by_eV": {"HSE06": 0.15}, "net_spin_μB": 1, "structure": "One In lies 2.33 Å beyond the sheet's outer plane of atoms, in a hollow, with 3 Se at 3.07 Å."}]}], "lowest_neutral_shapes_of_the_search": [{"method": "r²SCAN+rVV10, roughly, in the small cell", "above_the_lowest_eV": 0.0, "net_spin_μB": 1, "structure": "One In lies 2.14 Å beyond the sheet's outer plane of atoms, in line with a site of W along the normal, with 3 Se at 2.97 Å."}, {"method": "r²SCAN+rVV10, roughly, in the small cell", "above_the_lowest_eV": 0.17, "net_spin_μB": 1, "structure": "One In lies 2.24 Å beyond the sheet's outer plane of atoms, in a hollow, with 3 Se at 3.02 Å."}], "run_times": ["r²SCAN+rVV10 single point in our DFT code (48 atoms): 34 s on 4 vCPUs (Intel Xeon).", "r²SCAN+rVV10 rough relaxations of the search, up to eight in turn, in our DFT code, 14 runs (49 atoms): 48 to 15,792 s each on 4 vCPUs (AMD EPYC 9755).", "relaxations with a learned potential, and not DFT (49 atoms): 2 s on one shared H100.", "r²SCAN+rVV10 single point in our DFT code, 4 runs (108 to 109 atoms): 76 to 220 s each on 16 vCPUs (AMD EPYC 9755, Intel Xeon, Intel Xeon 6975P-C).", "r²SCAN+rVV10 relaxation in our DFT code, 11 runs (109 atoms): 101 to 1,886 s each on 16 vCPUs (AMD EPYC 9755).", "HSE06 single point in our DFT code (108 atoms): 291 s on 16 vCPUs (AMD EPYC 9755).", "HSE06 relaxation in our DFT code, 4 runs (109 atoms): 12 to 28 s each on one H100.", "HSE06 search for a lower electronic state in our DFT code, 2 runs (109 atoms): 54 to 58 s each on one H100.", "r²SCAN+rVV10 search for a lower electronic state in our DFT code, 2 runs (109 atoms): 947 to 992 s each on 16 vCPUs (AMD EPYC 9755).", "screened hybrid single point in our DFT code (108 atoms): 25 s on one H100.", "screened hybrid single point with a search for a lower electronic state in our DFT code, 2 runs (109 atoms): 46 to 190 s each on one H100.", "rev-vdW-DF2 single point in our DFT code (108 atoms): 64 s on 16 vCPUs (Intel Xeon).", "rev-vdW-DF2 relaxation with a search for a lower electronic state in our DFT code, 2 runs (109 atoms): 135 to 490 s each on 16 vCPUs (AMD EPYC 9755).", "r²SCAN+rVV10 spin–orbit single point in our DFT code (108 atoms): 15 s on one H100.", "r²SCAN+rVV10 spin–orbit single point with a search for a lower electronic state in our DFT code, 2 runs (109 atoms): 22 to 92 s each on one H100."]}